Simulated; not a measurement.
{"material": "amorphous Si₀.₅Y₀.₅O₁.₅N₀.₁₇ on GaN", "family": "amorphous insulators on GaN and silicon carbide", "design": {"channel": "GaN", "host": "Si", "guest": "Y", "share": 0.5, "nitrogen": 0.1}, "what": "one periodic stack of amorphous Si₀.₅Y₀.₅O₁.₅N₀.₁₇ and GaN(0001), with two interfaces", "formula": "Ga120Y22H18N128O74Si22", "method": "Quenched from the melt with the learned potential PET-MAD, and partly relaxed in r²SCAN with the channel's inner planes held. The barriers use this stack's line-up, HSE06 edges for the channel, and dielectric-dependent PBE0 edges for the vibrating glass. The channel is two mirrored halves, whose backs are capped with hydrogen and face each other across a gap.", "check_against_measurements": {"summary": "Barriers for holes were compared with 18 photoemission values from three groups, mostly of simple oxides on GaN. A change of insulator within one group's values was 0.63 eV off, against 1.03 eV for predicting no change, but among the metal oxides alone it was hardly better than predicting no change. Barriers for electrons failed the same check (1.6 eV off, no better than no change), and oxynitrides, the interface's own dipole and the other properties are unchecked.", "properties": {"barrier for holes": {"bar": "missed, with an error in a change of 0.63 eV, where 0.5 was allowed and predicting no change gives 1.03", "least_change_taken_as_resolved": "0.65 eV"}}, "failed": {"barrier for electrons": "an error in a change of 1.63 eV, against a bar of 0.50 and 1.60 for predicting no change"}}, "known_limit": "Against 12 measured cases on GaN and SiC, ten of this method's conduction edges were within about 0.8 eV, as often high as low. MgO's was about 3 eV too low, and that of an oxide of Al and Ti 1.5 eV too high. So a change in the barrier for electrons between insulators was no better than predicting none.", "caveats": ["By our own rule, a cell is partly crystallised if its cations' strongest Bragg peak is over half a perfect crystal's. Glassy ones have 0.15 to 0.4 of it, and some lie between.", "The hybrid's gaps of these glasses can miss those of real films by about 2 eV either way. Silica's is 9.9 eV against a measured 8.9 (Afanas'ev and Stesmans, 2000), and MgO's barriers on GaN are 2.3 eV for holes and 0.1 for electrons, against a measured 1.2 and 2.8 (Supardan and colleagues, 2019)."], "against_photoemission": "This very pair wasn't compared. In the check's SiO₂ on GaN, the barrier for holes is within 0.1 eV of the median of 2 series of measurements (whose values span 1.2 eV). Nitrogen moves the valence edge, and this design may miss by another amount.", "quench_ps": 13.8, "partly_crystallised": false, "strongest_bragg_peak_of_the_cations": 0.271, "barriers_ev": {"electrons": 2.752, "holes": 0.594}, "r2scan_gap_at_one_k_point_ev": 1.548, "largest_force_left_ev_angstrom": 0.083, "structure_from_learned_potential": {"lattice_angstrom": [[9.567, 5.524, 0.0], [-9.567, 5.524, 0.0], [0.0, 0.0, 47.132]], "sites_fractional": [["Ga", 0.9976, 0.4938, 0.5984], ["Ga", 0.1541, 0.8247, 0.5979], ["Ga", 0.0058, 0.0083, 0.5954], ["Ga", 0.1639, 0.3337, 0.5953], ["Ga", 0.3351, 0.6698, 0.5943], ["Ga", 0.3326, 0.1624, 0.5955], ["Ga", 0.4957, 0.4918, 0.5965], ["Ga", 0.6683, 0.8346, 0.5941], ["Ga", 0.4985, 0.9988, 0.592], ["Ga", 0.6647, 0.3306, 0.5975], ["Ga", 0.8289, 0.662, 0.5939], ["Ga", 0.83, 0.1651, 0.5904], ["N", 0.1622, 0.6639, 0.5836], ["N", 0.325, 0.9896, 0.583], ["N", 0.1723, 0.1726, 0.5811], ["N", 0.3329, 0.501, 0.5824], ["N", 0.5024, 0.8345, 0.5802], ["N", 0.4991, 0.3282, 0.5816], ["N", 0.6614, 0.6631, 0.5826], ["N", 0.8343, 0.998, 0.5807], ["N", 0.6616, 0.1652, 0.5798], ["N", 0.8339, 0.4959, 0.5824], ["N", 0.9969, 0.8344, 0.5826], ["N", 0.9996, 0.3332, 0.5812], ["Ga", 0.1653, 0.6663, 0.5411], ["Ga", 0.3312, 0.9984, 0.5405], ["Ga", 0.1677, 0.1679, 0.5401], ["Ga", 0.3337, 0.4999, 0.5406], ["Ga", 0.5006, 0.8334, 0.5393], ["Ga", 0.5003, 0.3326, 0.5406], ["Ga", 0.6654, 0.6656, 0.5404], ["Ga", 0.8338, 0.9991, 0.5395], ["Ga", 0.6656, 0.1675, 0.5392], ["Ga", 0.8335, 0.4982, 0.5409], ["Ga", 0.0001, 0.8338, 0.5406], ["Ga", 0.0013, 0.3349, 0.5399], ["N", 0.0, 0.5, 0.5266], ["N", 0.1667, 0.8333, 0.5266], ["N", 0.0, 0.0, 0.5266], ["N", 0.1667, 0.3333, 0.5266], ["N", 0.3333, 0.6667, 0.5266], ["N", 0.3333, 0.1667, 0.5266], ["N", 0.5, 0.5, 0.5266], ["N", 0.6667, 0.8333, 0.5266], ["N", 0.5, 0.0, 0.5266], ["N", 0.6667, 0.3333, 0.5266], ["N", 0.8333, 0.6667, 0.5266], ["N", 0.8333, 0.1667, 0.5266], ["Ga", 0.0, 0.5, 0.4851], ["Ga", 0.1667, 0.8333, 0.4851], ["Ga", 0.0, 0.0, 0.4851], ["Ga", 0.1667, 0.3333, 0.4851], ["Ga", 0.3333, 0.6667, 0.4851], ["Ga", 0.3333, 0.1667, 0.4851], ["Ga", 0.5, 0.5, 0.4851], ["Ga", 0.6667, 0.8333, 0.4851], ["Ga", 0.5, 0.0, 0.4851], ["Ga", 0.6667, 0.3333, 0.4851], ["Ga", 0.8333, 0.6667, 0.4851], ["Ga", 0.8333, 0.1667, 0.4851], ["N", 0.1667, 0.6667, 0.4715], ["N", 0.3333, 1.0, 0.4715], ["N", 0.1667, 0.1667, 0.4715], ["N", 0.3333, 0.5, 0.4715], ["N", 0.5, 0.8333, 0.4715], ["N", 0.5, 0.3333, 0.4715], ["N", 0.6667, 0.6667, 0.4715], ["N", 0.8333, 1.0, 0.4715], ["N", 0.6667, 0.1667, 0.4715], ["N", 0.8333, 0.5, 0.4715], ["N", 0.0, 0.8333, 0.4715], ["N", 1.0, 0.3333, 0.4715], ["Ga", 0.1667, 0.6667, 0.43], ["Ga", 0.3333, 1.0, 0.43], ["Ga", 0.1667, 0.1667, 0.43], ["Ga", 0.3333, 0.5, 0.43], ["Ga", 0.5, 0.8333, 0.43], ["Ga", 0.5, 0.3333, 0.43], ["Ga", 0.6667, 0.6667, 0.43], ["Ga", 0.8333, 1.0, 0.43], ["Ga", 0.6667, 0.1667, 0.43], ["Ga", 0.8333, 0.5, 0.43], ["Ga", 0.0, 0.8333, 0.43], ["Ga", 1.0, 0.3333, 0.43], ["N", 0.0, 0.5, 0.4164], ["N", 0.1667, 0.8333, 0.4164], ["N", 0.0, 0.0, 0.4164], ["N", 0.1667, 0.3333, 0.4164], ["N", 0.3333, 0.6667, 0.4164], ["N", 0.3333, 0.1667, 0.4164], ["N", 0.5, 0.5, 0.4164], ["N", 0.6667, 0.8333, 0.4164], ["N", 0.5, 0.0, 0.4164], ["N", 0.6667, 0.3333, 0.4164], ["N", 0.8333, 0.6667, 0.4164], ["N", 0.8333, 0.1667, 0.4164], ["Ga", 0.0, 0.5, 0.3749], ["Ga", 0.1667, 0.8333, 0.3749], ["Ga", 0.0, 0.0, 0.3749], ["Ga", 0.1667, 0.3333, 0.3749], ["Ga", 0.3333, 0.6667, 0.3749], ["Ga", 0.3333, 0.1667, 0.3749], ["Ga", 0.5, 0.5, 0.3749], ["Ga", 0.6667, 0.8333, 0.3749], ["Ga", 0.5, 0.0, 0.3749], ["Ga", 0.6667, 0.3333, 0.3749], ["Ga", 0.8333, 0.6667, 0.3749], ["Ga", 0.8333, 0.1667, 0.3749], ["N", 0.1667, 0.6667, 0.3613], ["N", 0.3333, 1.0, 0.3613], ["N", 0.1667, 0.1667, 0.3613], ["N", 0.3333, 0.5, 0.3613], ["N", 0.5, 0.8333, 0.3613], ["N", 0.5, 0.3333, 0.3613], ["N", 0.6667, 0.6667, 0.3613], ["N", 0.8333, 1.0, 0.3613], ["N", 0.6667, 0.1667, 0.3613], ["N", 0.8333, 0.5, 0.3613], ["N", 0.0, 0.8333, 0.3613], ["N", 1.0, 0.3333, 0.3613], ["H", 0.3333, 1.0, 0.3397], ["H", 0.1667, 0.1667, 0.3397], ["H", 0.3333, 0.5, 0.3397], ["H", 0.5, 0.8333, 0.3397], ["H", 0.6667, 0.6667, 0.3397], ["H", 0.6667, 0.1667, 0.3397], ["H", 0.8333, 0.5, 0.3397], ["H", 0.0, 0.8333, 0.3397], ["H", 1.0, 0.3333, 0.3397], ["Ga", 0.0009, 0.5015, 0.0034], ["Ga", 0.1651, 0.8338, 0.9995], ["Ga", 0.0013, 0.9999, 0.0035], ["Ga", 0.1675, 0.3323, 0.0022], ["Ga", 0.332, 0.6704, 0.0036], ["Ga", 0.3328, 0.1673, 0.9996], ["Ga", 0.5002, 0.5065, 0.9989], ["Ga", 0.6647, 0.8358, 0.0018], ["Ga", 0.5011, 0.0052, 0.996], ["Ga", 0.6752, 0.3463, 0.9983], ["Ga", 0.8379, 0.6733, 0.0024], ["Ga", 0.8348, 0.168, 0.9994], ["N", 0.1659, 0.6683, 0.015], ["N", 0.3357, 0.0028, 0.0123], ["N", 0.1699, 0.1687, 0.0153], ["N", 0.3338, 0.5009, 0.014], ["N", 0.4999, 0.8409, 0.0142], ["N", 0.5019, 0.3383, 0.0109], ["N", 0.6666, 0.6684, 0.0135], ["N", 0.8326, 0.0006, 0.014], ["N", 0.668, 0.1736, 0.0115], ["N", 0.8357, 0.5046, 0.0154], ["N", 0.003, 0.836, 0.0157], ["N", 0.0013, 0.3334, 0.0142], ["Ga", 0.1664, 0.6675, 0.056], ["Ga", 0.3342, 0.0002, 0.0542], ["Ga", 0.1679, 0.167, 0.056], ["Ga", 0.3337, 0.4997, 0.0556], ["Ga", 0.5004, 0.8358, 0.0553], ["Ga", 0.5006, 0.334, 0.0542], ["Ga", 0.6665, 0.6666, 0.0553], ["Ga", 0.8331, 0.0003, 0.0555], ["Ga", 0.6662, 0.1674, 0.0538], ["Ga", 0.8329, 0.4998, 0.056], ["Ga", 0.001, 0.8334, 0.0562], ["Ga", 0.9998, 0.3327, 0.0556], ["N", 0.0, 0.5, 0.0687], ["N", 0.1667, 0.8333, 0.0687], ["N", 0.0, 0.0, 0.0687], ["N", 0.1667, 0.3333, 0.0687], ["N", 0.3333, 0.6667, 0.0687], ["N", 0.3333, 0.1667, 0.0687], ["N", 0.5, 0.5, 0.0687], ["N", 0.6667, 0.8333, 0.0687], ["N", 0.5, 0.0, 0.0687], ["N", 0.6667, 0.3333, 0.0687], ["N", 0.8333, 0.6667, 0.0687], ["N", 0.8333, 0.1667, 0.0687], ["Ga", 0.0, 0.5, 0.1102], ["Ga", 0.1667, 0.8333, 0.1102], ["Ga", 0.0, 0.0, 0.1102], ["Ga", 0.1667, 0.3333, 0.1102], ["Ga", 0.3333, 0.6667, 0.1102], ["Ga", 0.3333, 0.1667, 0.1102], ["Ga", 0.5, 0.5, 0.1102], ["Ga", 0.6667, 0.8333, 0.1102], ["Ga", 0.5, 0.0, 0.1102], ["Ga", 0.6667, 0.3333, 0.1102], ["Ga", 0.8333, 0.6667, 0.1102], ["Ga", 0.8333, 0.1667, 0.1102], ["N", 0.1667, 0.6667, 0.1238], ["N", 0.3333, 1.0, 0.1238], ["N", 0.1667, 0.1667, 0.1238], ["N", 0.3333, 0.5, 0.1238], ["N", 0.5, 0.8333, 0.1238], ["N", 0.5, 0.3333, 0.1238], ["N", 0.6667, 0.6667, 0.1238], ["N", 0.8333, 1.0, 0.1238], ["N", 0.6667, 0.1667, 0.1238], ["N", 0.8333, 0.5, 0.1238], ["N", 0.0, 0.8333, 0.1238], ["N", 1.0, 0.3333, 0.1238], ["Ga", 0.1667, 0.6667, 0.1653], ["Ga", 0.3333, 1.0, 0.1653], ["Ga", 0.1667, 0.1667, 0.1653], ["Ga", 0.3333, 0.5, 0.1653], ["Ga", 0.5, 0.8333, 0.1653], ["Ga", 0.5, 0.3333, 0.1653], ["Ga", 0.6667, 0.6667, 0.1653], ["Ga", 0.8333, 1.0, 0.1653], ["Ga", 0.6667, 0.1667, 0.1653], ["Ga", 0.8333, 0.5, 0.1653], ["Ga", 0.0, 0.8333, 0.1653], ["Ga", 1.0, 0.3333, 0.1653], ["N", 0.0, 0.5, 0.1789], ["N", 0.1667, 0.8333, 0.1789], ["N", 0.0, 0.0, 0.1789], ["N", 0.1667, 0.3333, 0.1789], ["N", 0.3333, 0.6667, 0.1789], ["N", 0.3333, 0.1667, 0.1789], ["N", 0.5, 0.5, 0.1789], ["N", 0.6667, 0.8333, 0.1789], ["N", 0.5, 0.0, 0.1789], ["N", 0.6667, 0.3333, 0.1789], ["N", 0.8333, 0.6667, 0.1789], ["N", 0.8333, 0.1667, 0.1789], ["Ga", 0.0, 0.5, 0.2204], ["Ga", 0.1667, 0.8333, 0.2204], ["Ga", 0.0, 0.0, 0.2204], ["Ga", 0.1667, 0.3333, 0.2204], ["Ga", 0.3333, 0.6667, 0.2204], ["Ga", 0.3333, 0.1667, 0.2204], ["Ga", 0.5, 0.5, 0.2204], ["Ga", 0.6667, 0.8333, 0.2204], ["Ga", 0.5, 0.0, 0.2204], ["Ga", 0.6667, 0.3333, 0.2204], ["Ga", 0.8333, 0.6667, 0.2204], ["Ga", 0.8333, 0.1667, 0.2204], ["N", 0.1667, 0.6667, 0.234], ["N", 0.3333, 1.0, 0.234], ["N", 0.1667, 0.1667, 0.234], ["N", 0.3333, 0.5, 0.234], ["N", 0.5, 0.8333, 0.234], ["N", 0.5, 0.3333, 0.234], ["N", 0.6667, 0.6667, 0.234], ["N", 0.8333, 1.0, 0.234], ["N", 0.6667, 0.1667, 0.234], ["N", 0.8333, 0.5, 0.234], ["N", 0.0, 0.8333, 0.234], ["N", 1.0, 0.3333, 0.234], ["H", 0.3333, 1.0, 0.2556], ["H", 0.1667, 0.1667, 0.2556], ["H", 0.3333, 0.5, 0.2556], ["H", 0.5, 0.8333, 0.2556], ["H", 0.6667, 0.6667, 0.2556], ["H", 0.6667, 0.1667, 0.2556], ["H", 0.8333, 0.5, 0.2556], ["H", 0.0, 0.8333, 0.2556], ["H", 1.0, 0.3333, 0.2556], ["O", 0.3723, 0.7229, 0.6319], ["O", 0.3979, 0.2432, 0.7357], ["N", 0.8018, 0.3612, 0.8651], ["O", 0.8423, 0.2152, 0.906], ["O", 0.0207, 0.485, 0.6374], ["Y", 0.5822, 0.7282, 0.8781], ["Y", 0.691, 0.0105, 0.9309], ["Si", 0.9345, 0.3992, 0.8436], ["O", 0.4333, 0.8659, 0.738], ["O", 0.4207, 0.4273, 0.6909], ["O", 0.8885, 0.8591, 0.7926], ["O", 0.7482, 0.9074, 0.9005], ["Si", 0.2309, 0.2101, 0.8923], ["Y", 0.0269, 0.8525, 0.9272], ["N", 0.8214, 0.6419, 0.8273], ["O", 0.3557, 0.5933, 0.8587], ["O", 0.2102, 0.9735, 0.7036], ["Si", 0.4648, 0.0106, 0.7542], ["O", 0.2384, 0.8916, 0.9095], ["O", 0.5763, 0.0468, 0.7798], ["O", 0.9212, 0.8417, 0.6699], ["O", 0.0736, 0.9536, 0.755], ["Y", 0.6434, 0.4677, 0.6667], ["O", 0.8478, 0.1637, 0.9611], ["O", 0.1094, 0.7487, 0.7355], ["O", 0.5916, 0.0743, 0.8926], ["O", 0.3087, 0.1248, 0.6341], ["O", 0.5125, 0.0182, 0.9567], ["O", 0.669, 0.8682, 0.7502], ["O", 0.3817, 0.2376, 0.9025], ["Si", 0.7994, 0.7858, 0.6949], ["Y", 0.8386, 0.5974, 0.8749], ["Si", 0.7214, 0.2421, 0.8908], ["O", 0.5643, 0.1408, 0.7312], ["Si", 0.9285, 0.616, 0.8065], ["O", 0.3336, 0.3998, 0.7706], ["O", 0.9038, 0.6075, 0.6799], ["Si", 0.2045, 0.4025, 0.7558], ["Y", 0.3753, 0.2212, 0.7804], ["O", 0.6486, 0.665, 0.6854], ["Y", 0.8845, 0.9757, 0.7456], ["O", 0.8662, 0.1002, 0.783], ["Si", 0.9736, 0.295, 0.7155], ["O", 0.154, 0.2953, 0.9625], ["Y", 0.9116, 0.9841, 0.87], ["O", 0.0769, 0.4059, 0.8559], ["Si", 0.952, 0.7236, 0.6549], ["O", 0.1097, 0.8054, 0.6399], ["O", 0.0345, 0.0076, 0.9651], ["Y", 0.2464, 0.7251, 0.7672], ["Si", 0.6769, 0.1707, 0.6456], ["O", 0.666, 0.4008, 0.7135], ["Y", 0.3054, 0.2955, 0.6584], ["O", 0.882, 0.5233, 0.7776], ["Si", 0.1823, 0.9195, 0.7357], ["Y", 0.3155, 0.9896, 0.6644], ["O", 0.1659, 0.5156, 0.9056], ["Y", 0.4264, 0.0759, 0.9195], ["O", 0.2562, 0.3645, 0.8866], ["O", 0.3923, 0.7252, 0.7982], ["N", 0.7316, 0.8467, 0.84], ["O", 0.6958, 0.1203, 0.6762], ["Si", 0.1827, 0.1689, 0.8298], ["O", 0.4675, 0.7261, 0.9181], ["O", 0.2655, 0.5598, 0.7439], ["O", 0.6613, 0.8635, 0.6344], ["Y", 0.6339, 0.9815, 0.7129], ["Si", 0.5127, 0.8438, 0.6457], ["O", 0.9824, 0.4931, 0.9636], ["Si", 0.7629, 0.7471, 0.8167], ["O", 0.9442, 0.8229, 0.8844], ["O", 0.162, 0.8151, 0.9618], ["O", 0.997, 0.292, 0.6801], ["N", 0.1724, 0.052, 0.8071], ["O", 0.6128, 0.6647, 0.7995], ["Si", 0.1549, 0.1538, 0.9506], ["N", 0.6605, 0.3053, 0.6369], ["O", 0.6272, 0.8193, 0.9628], ["Y", 0.2098, 0.7059, 0.9293], ["O", 0.5189, 0.0005, 0.6356], ["Si", 0.2169, 0.4799, 0.8757], ["O", 0.9979, 0.5555, 0.8298], ["O", 0.3213, 0.3164, 0.825], ["O", 0.9468, 0.4132, 0.7284], ["O", 0.8814, 0.2898, 0.816], ["O", 0.1643, 0.3556, 0.6355], ["Y", 0.892, 0.5789, 0.7263], ["Si", 0.9751, 0.2269, 0.8018], ["Y", 0.0078, 0.335, 0.9342], ["O", 0.4819, 0.4508, 0.6344], ["O", 0.1118, 0.2945, 0.7305], ["O", 0.4957, 0.5449, 0.9582], ["O", 0.0976, 0.3622, 0.7843], ["Si", 0.8753, 0.5488, 0.9495], ["O", 0.7134, 0.4246, 0.9607], ["Si", 0.5158, 0.255, 0.7153], ["O", 0.0683, 0.7683, 0.7957], ["Y", 0.5531, 0.4231, 0.9244], ["O", 0.4625, 0.2018, 0.6829], ["O", 0.3389, 0.6641, 0.9644], ["Y", 0.6183, 0.88, 0.793], ["Y", 0.8705, 0.0498, 0.6579], ["O", 0.8231, 0.6418, 0.6327], ["O", 0.804, 0.1621, 0.629], ["O", 0.638, 0.574, 0.8922], ["Y", 0.3951, 0.5361, 0.8103], ["O", 0.0346, 0.1761, 0.8283], ["N", 0.3071, 0.9796, 0.7624], ["Y", 0.4119, 0.604, 0.7016], ["O", 0.1686, 0.1171, 0.8633], ["O", 0.4926, 0.8283, 0.6797], ["Si", 0.0593, 0.912, 0.7898], ["O", 0.8735, 0.6854, 0.9639], ["Y", 0.7448, 0.2835, 0.7726], ["Si", 0.4842, 0.6857, 0.9499], ["O", 0.3117, 0.1757, 0.9595], ["O", 0.587, 0.3006, 0.788], ["O", 0.8472, 0.1482, 0.7267], ["N", 0.1046, 0.1221, 0.9165], ["O", 0.2221, 0.5315, 0.6785], ["O", 0.0227, 0.0609, 0.632], ["N", 0.9476, 0.6077, 0.918], ["Si", 0.1016, 0.43, 0.6572], ["O", 0.8514, 0.7614, 0.7251], ["O", 0.8017, 0.9349, 0.6986], ["O", 0.6469, 0.3031, 0.912]]}, "structure_after_r2scan": {"lattice_angstrom": [[9.567, 5.524, 0.0], [-9.567, 5.524, 0.0], [0.0, 0.0, 47.132]], "sites_fractional": [["Ga", 0.9994, 0.4927, 0.5983], ["Ga", 0.1539, 0.8236, 0.5979], ["Ga", 0.002, 0.0022, 0.5939], ["Ga", 0.1614, 0.3283, 0.5947], ["Ga", 0.334, 0.6682, 0.5945], ["Ga", 0.3305, 0.1628, 0.5964], ["Ga", 0.4959, 0.4918, 0.597], ["Ga", 0.6676, 0.8339, 0.5942], ["Ga", 0.4977, 0.9972, 0.5925], ["Ga", 0.6642, 0.3292, 0.5976], ["Ga", 0.8294, 0.661, 0.594], ["Ga", 0.8287, 0.1637, 0.5905], ["N", 0.1624, 0.6632, 0.5832], ["N", 0.325, 0.9903, 0.5835], ["N", 0.1699, 0.1686, 0.5807], ["N", 0.331, 0.4984, 0.5827], ["N", 0.5014, 0.8334, 0.5802], ["N", 0.498, 0.3279, 0.5819], ["N", 0.6617, 0.6626, 0.5826], ["N", 0.8318, 0.997, 0.5801], ["N", 0.6602, 0.1634, 0.5799], ["N", 0.8345, 0.4947, 0.5825], ["N", 0.9967, 0.8305, 0.5817], ["N", 0.9984, 0.3313, 0.581], ["Ga", 0.1653, 0.6662, 0.5412], ["Ga", 0.3312, 0.9986, 0.5409], ["Ga", 0.1678, 0.1677, 0.54], ["Ga", 0.3336, 0.4997, 0.5409], ["Ga", 0.5006, 0.8335, 0.5394], ["Ga", 0.5001, 0.3325, 0.5409], ["Ga", 0.6655, 0.6656, 0.5407], ["Ga", 0.8332, 0.9991, 0.5394], ["Ga", 0.6653, 0.1672, 0.5393], ["Ga", 0.8337, 0.4981, 0.5411], ["Ga", 1.0, 0.833, 0.5404], ["Ga", 0.0009, 0.3347, 0.5399], ["N", 0.0, 0.5, 0.5266], ["N", 0.1667, 0.8333, 0.5266], ["N", 0.0, 0.0, 0.5266], ["N", 0.1667, 0.3333, 0.5266], ["N", 0.3333, 0.6667, 0.5266], ["N", 0.3333, 0.1667, 0.5266], ["N", 0.5, 0.5, 0.5266], ["N", 0.6667, 0.8333, 0.5266], ["N", 0.5, 0.0, 0.5266], ["N", 0.6667, 0.3333, 0.5266], ["N", 0.8333, 0.6667, 0.5266], ["N", 0.8333, 0.1667, 0.5266], ["Ga", 0.0, 0.5, 0.4851], ["Ga", 0.1667, 0.8333, 0.4851], ["Ga", 0.0, 0.0, 0.4851], ["Ga", 0.1667, 0.3333, 0.4851], ["Ga", 0.3333, 0.6667, 0.4851], ["Ga", 0.3333, 0.1667, 0.4851], ["Ga", 0.5, 0.5, 0.4851], ["Ga", 0.6667, 0.8333, 0.4851], ["Ga", 0.5, 0.0, 0.4851], ["Ga", 0.6667, 0.3333, 0.4851], ["Ga", 0.8333, 0.6667, 0.4851], ["Ga", 0.8333, 0.1667, 0.4851], ["N", 0.1667, 0.6667, 0.4715], ["N", 0.3333, 1.0, 0.4715], ["N", 0.1667, 0.1667, 0.4715], ["N", 0.3333, 0.5, 0.4715], ["N", 0.5, 0.8333, 0.4715], ["N", 0.5, 0.3333, 0.4715], ["N", 0.6667, 0.6667, 0.4715], ["N", 0.8333, 1.0, 0.4715], ["N", 0.6667, 0.1667, 0.4715], ["N", 0.8333, 0.5, 0.4715], ["N", 0.0, 0.8333, 0.4715], ["N", 1.0, 0.3333, 0.4715], ["Ga", 0.1667, 0.6667, 0.43], ["Ga", 0.3333, 1.0, 0.43], ["Ga", 0.1667, 0.1667, 0.43], ["Ga", 0.3333, 0.5, 0.43], ["Ga", 0.5, 0.8333, 0.43], ["Ga", 0.5, 0.3333, 0.43], ["Ga", 0.6667, 0.6667, 0.43], ["Ga", 0.8333, 1.0, 0.43], ["Ga", 0.6667, 0.1667, 0.43], ["Ga", 0.8333, 0.5, 0.43], ["Ga", 0.0, 0.8333, 0.43], ["Ga", 1.0, 0.3333, 0.43], ["N", 0.0, 0.5, 0.4164], ["N", 0.1667, 0.8333, 0.4164], ["N", 0.0, 0.0, 0.4164], ["N", 0.1667, 0.3333, 0.4164], ["N", 0.3333, 0.6667, 0.4164], ["N", 0.3333, 0.1667, 0.4164], ["N", 0.5, 0.5, 0.4164], ["N", 0.6667, 0.8333, 0.4164], ["N", 0.5, 0.0, 0.4164], ["N", 0.6667, 0.3333, 0.4164], ["N", 0.8333, 0.6667, 0.4164], ["N", 0.8333, 0.1667, 0.4164], ["Ga", 0.0, 0.5, 0.3749], ["Ga", 0.1667, 0.8333, 0.3749], ["Ga", 0.0, 0.0, 0.3749], ["Ga", 0.1667, 0.3333, 0.3749], ["Ga", 0.3333, 0.6667, 0.3749], ["Ga", 0.3333, 0.1667, 0.3749], ["Ga", 0.5, 0.5, 0.3749], ["Ga", 0.6667, 0.8333, 0.3749], ["Ga", 0.5, 0.0, 0.3749], ["Ga", 0.6667, 0.3333, 0.3749], ["Ga", 0.8333, 0.6667, 0.3749], ["Ga", 0.8333, 0.1667, 0.3749], ["N", 0.1667, 0.6667, 0.3613], ["N", 0.3333, 1.0, 0.3613], ["N", 0.1667, 0.1667, 0.3613], ["N", 0.3333, 0.5, 0.3613], ["N", 0.5, 0.8333, 0.3613], ["N", 0.5, 0.3333, 0.3613], ["N", 0.6667, 0.6667, 0.3613], ["N", 0.8333, 1.0, 0.3613], ["N", 0.6667, 0.1667, 0.3613], ["N", 0.8333, 0.5, 0.3613], ["N", 0.0, 0.8333, 0.3613], ["N", 1.0, 0.3333, 0.3613], ["H", 0.3333, 1.0, 0.3397], ["H", 0.1667, 0.1667, 0.3397], ["H", 0.3333, 0.5, 0.3397], ["H", 0.5, 0.8333, 0.3397], ["H", 0.6667, 0.6667, 0.3397], ["H", 0.6667, 0.1667, 0.3397], ["H", 0.8333, 0.5, 0.3397], ["H", 0.0, 0.8333, 0.3397], ["H", 1.0, 0.3333, 0.3397], ["Ga", 0.002, 0.5017, 0.0031], ["Ga", 0.1664, 0.8339, 0.999], ["Ga", 0.0025, 0.9999, 0.0029], ["Ga", 0.1684, 0.3324, 0.002], ["Ga", 0.3328, 0.6705, 0.0032], ["Ga", 0.3338, 0.1678, 0.9992], ["Ga", 0.5013, 0.5069, 0.9985], ["Ga", 0.6656, 0.8361, 0.0013], ["Ga", 0.502, 0.0052, 0.9956], ["Ga", 0.6762, 0.3461, 0.998], ["Ga", 0.8389, 0.673, 0.0018], ["Ga", 0.8357, 0.1681, 0.999], ["N", 0.1671, 0.6685, 0.0149], ["N", 0.3367, 0.0034, 0.0121], ["N", 0.1707, 0.1687, 0.0151], ["N", 0.335, 0.5011, 0.0139], ["N", 0.5009, 0.8408, 0.0139], ["N", 0.5031, 0.339, 0.0108], ["N", 0.6677, 0.6689, 0.0133], ["N", 0.8337, 0.0006, 0.0137], ["N", 0.6689, 0.1736, 0.0113], ["N", 0.8366, 0.5047, 0.0151], ["N", 0.004, 0.836, 0.0153], ["N", 0.0022, 0.3336, 0.0141], ["Ga", 0.1665, 0.6675, 0.0558], ["Ga", 0.3344, 0.0003, 0.0539], ["Ga", 0.1678, 0.1668, 0.0558], ["Ga", 0.3338, 0.4998, 0.0553], ["Ga", 0.5004, 0.8359, 0.0551], ["Ga", 0.5007, 0.3341, 0.0539], ["Ga", 0.6667, 0.6668, 0.055], ["Ga", 0.8332, 0.0003, 0.0552], ["Ga", 0.6662, 0.1673, 0.0536], ["Ga", 0.833, 0.5001, 0.0557], ["Ga", 0.0011, 0.8334, 0.0558], ["Ga", 0.9998, 0.3327, 0.0554], ["N", 0.0, 0.5, 0.0687], ["N", 0.1667, 0.8333, 0.0687], ["N", 0.0, 0.0, 0.0687], ["N", 0.1667, 0.3333, 0.0687], ["N", 0.3333, 0.6667, 0.0687], ["N", 0.3333, 0.1667, 0.0687], ["N", 0.5, 0.5, 0.0687], ["N", 0.6667, 0.8333, 0.0687], ["N", 0.5, 0.0, 0.0687], ["N", 0.6667, 0.3333, 0.0687], ["N", 0.8333, 0.6667, 0.0687], ["N", 0.8333, 0.1667, 0.0687], ["Ga", 0.0, 0.5, 0.1102], ["Ga", 0.1667, 0.8333, 0.1102], ["Ga", 0.0, 0.0, 0.1102], ["Ga", 0.1667, 0.3333, 0.1102], ["Ga", 0.3333, 0.6667, 0.1102], ["Ga", 0.3333, 0.1667, 0.1102], ["Ga", 0.5, 0.5, 0.1102], ["Ga", 0.6667, 0.8333, 0.1102], ["Ga", 0.5, 0.0, 0.1102], ["Ga", 0.6667, 0.3333, 0.1102], ["Ga", 0.8333, 0.6667, 0.1102], ["Ga", 0.8333, 0.1667, 0.1102], ["N", 0.1667, 0.6667, 0.1238], ["N", 0.3333, 1.0, 0.1238], ["N", 0.1667, 0.1667, 0.1238], ["N", 0.3333, 0.5, 0.1238], ["N", 0.5, 0.8333, 0.1238], ["N", 0.5, 0.3333, 0.1238], ["N", 0.6667, 0.6667, 0.1238], ["N", 0.8333, 1.0, 0.1238], ["N", 0.6667, 0.1667, 0.1238], ["N", 0.8333, 0.5, 0.1238], ["N", 0.0, 0.8333, 0.1238], ["N", 1.0, 0.3333, 0.1238], ["Ga", 0.1667, 0.6667, 0.1653], ["Ga", 0.3333, 1.0, 0.1653], ["Ga", 0.1667, 0.1667, 0.1653], ["Ga", 0.3333, 0.5, 0.1653], ["Ga", 0.5, 0.8333, 0.1653], ["Ga", 0.5, 0.3333, 0.1653], ["Ga", 0.6667, 0.6667, 0.1653], ["Ga", 0.8333, 1.0, 0.1653], ["Ga", 0.6667, 0.1667, 0.1653], ["Ga", 0.8333, 0.5, 0.1653], ["Ga", 0.0, 0.8333, 0.1653], ["Ga", 1.0, 0.3333, 0.1653], ["N", 0.0, 0.5, 0.1789], ["N", 0.1667, 0.8333, 0.1789], ["N", 0.0, 0.0, 0.1789], ["N", 0.1667, 0.3333, 0.1789], ["N", 0.3333, 0.6667, 0.1789], ["N", 0.3333, 0.1667, 0.1789], ["N", 0.5, 0.5, 0.1789], ["N", 0.6667, 0.8333, 0.1789], ["N", 0.5, 0.0, 0.1789], ["N", 0.6667, 0.3333, 0.1789], ["N", 0.8333, 0.6667, 0.1789], ["N", 0.8333, 0.1667, 0.1789], ["Ga", 0.0, 0.5, 0.2204], ["Ga", 0.1667, 0.8333, 0.2204], ["Ga", 0.0, 0.0, 0.2204], ["Ga", 0.1667, 0.3333, 0.2204], ["Ga", 0.3333, 0.6667, 0.2204], ["Ga", 0.3333, 0.1667, 0.2204], ["Ga", 0.5, 0.5, 0.2204], ["Ga", 0.6667, 0.8333, 0.2204], ["Ga", 0.5, 0.0, 0.2204], ["Ga", 0.6667, 0.3333, 0.2204], ["Ga", 0.8333, 0.6667, 0.2204], ["Ga", 0.8333, 0.1667, 0.2204], ["N", 0.1667, 0.6667, 0.234], ["N", 0.3333, 1.0, 0.234], ["N", 0.1667, 0.1667, 0.234], ["N", 0.3333, 0.5, 0.234], ["N", 0.5, 0.8333, 0.234], ["N", 0.5, 0.3333, 0.234], ["N", 0.6667, 0.6667, 0.234], ["N", 0.8333, 1.0, 0.234], ["N", 0.6667, 0.1667, 0.234], ["N", 0.8333, 0.5, 0.234], ["N", 0.0, 0.8333, 0.234], ["N", 1.0, 0.3333, 0.234], ["H", 0.3333, 1.0, 0.2556], ["H", 0.1667, 0.1667, 0.2556], ["H", 0.3333, 0.5, 0.2556], ["H", 0.5, 0.8333, 0.2556], ["H", 0.6667, 0.6667, 0.2556], ["H", 0.6667, 0.1667, 0.2556], ["H", 0.8333, 0.5, 0.2556], ["H", 0.0, 0.8333, 0.2556], ["H", 1.0, 0.3333, 0.2556], ["O", 0.3717, 0.7216, 0.6317], ["O", 0.3983, 0.2396, 0.7356], ["N", 0.8061, 0.3602, 0.864], ["O", 0.8432, 0.2172, 0.9059], ["O", 0.035, 0.4852, 0.637], ["Y", 0.5824, 0.7265, 0.8777], ["Y", 0.693, 0.0113, 0.9301], ["Si", 0.9387, 0.3954, 0.8427], ["O", 0.4339, 0.8601, 0.7376], ["O", 0.4457, 0.4331, 0.6929], ["O", 0.8884, 0.8511, 0.7922], ["O", 0.7493, 0.9095, 0.8993], ["Si", 0.2321, 0.2082, 0.8918], ["Y", 0.026, 0.8479, 0.9269], ["N", 0.8253, 0.6349, 0.827], ["O", 0.3576, 0.5916, 0.8577], ["O", 0.2106, 0.9731, 0.7039], ["Si", 0.4657, 0.0051, 0.7537], ["O", 0.2372, 0.8868, 0.9089], ["O", 0.5809, 0.0409, 0.7784], ["O", 0.931, 0.8412, 0.6708], ["O", 0.0756, 0.9501, 0.7551], ["Y", 0.6498, 0.4685, 0.6674], ["O", 0.8489, 0.1628, 0.9608], ["O", 0.1133, 0.7459, 0.7348], ["O", 0.5935, 0.0766, 0.8922], ["O", 0.3044, 0.1348, 0.6349], ["O", 0.5129, 0.017, 0.9563], ["O", 0.671, 0.8603, 0.7491], ["O", 0.382, 0.2312, 0.9017], ["Si", 0.8076, 0.7892, 0.6951], ["Y", 0.8337, 0.5903, 0.8751], ["Si", 0.7242, 0.2442, 0.8901], ["O", 0.5618, 0.1342, 0.7303], ["Si", 0.9307, 0.6086, 0.8056], ["O", 0.3326, 0.3947, 0.7702], ["O", 0.9092, 0.6042, 0.6796], ["Si", 0.203, 0.3953, 0.7552], ["Y", 0.3746, 0.2141, 0.7801], ["O", 0.6574, 0.6716, 0.6847], ["Y", 0.8877, 0.9734, 0.7458], ["O", 0.8635, 0.09, 0.7831], ["Si", 0.9736, 0.2914, 0.7157], ["O", 0.1544, 0.295, 0.9626], ["Y", 0.9112, 0.9762, 0.8685], ["O", 0.0806, 0.4011, 0.8552], ["Si", 0.9567, 0.7227, 0.6551], ["O", 0.1132, 0.8046, 0.6393], ["O", 0.0362, 0.0071, 0.9646], ["Y", 0.247, 0.7182, 0.7667], ["Si", 0.6756, 0.1689, 0.6459], ["O", 0.671, 0.3961, 0.7138], ["Y", 0.314, 0.3115, 0.6607], ["O", 0.8815, 0.5168, 0.7765], ["Si", 0.1838, 0.9162, 0.7359], ["Y", 0.3144, 0.9973, 0.6646], ["O", 0.1702, 0.5123, 0.905], ["Y", 0.425, 0.0705, 0.9186], ["O", 0.265, 0.3643, 0.8852], ["O", 0.3949, 0.7163, 0.7967], ["N", 0.7309, 0.8361, 0.8395], ["O", 0.6926, 0.1161, 0.6763], ["Si", 0.1826, 0.162, 0.8296], ["O", 0.468, 0.7255, 0.9178], ["O", 0.2627, 0.5517, 0.7427], ["O", 0.66, 0.8633, 0.634], ["Y", 0.6358, 0.9774, 0.7129], ["Si", 0.5114, 0.8415, 0.646], ["O", 0.9846, 0.4923, 0.9634], ["Si", 0.7638, 0.7377, 0.8162], ["O", 0.9427, 0.8174, 0.8844], ["O", 0.1637, 0.8142, 0.9615], ["O", 0.9942, 0.2885, 0.68], ["N", 0.1717, 0.0432, 0.8075], ["O", 0.6161, 0.6569, 0.7983], ["Si", 0.1562, 0.1543, 0.9503], ["N", 0.6599, 0.3036, 0.6367], ["O", 0.6284, 0.8199, 0.9624], ["Y", 0.2081, 0.7015, 0.9288], ["O", 0.5166, 0.9981, 0.6356], ["Si", 0.2206, 0.4771, 0.875], ["O", 0.0051, 0.5478, 0.8273], ["O", 0.3205, 0.3093, 0.8242], ["O", 0.9548, 0.4154, 0.7275], ["O", 0.881, 0.2819, 0.8158], ["O", 0.1456, 0.3243, 0.6345], ["Y", 0.894, 0.5767, 0.7265], ["Si", 0.9728, 0.2182, 0.8015], ["Y", 0.0086, 0.334, 0.9338], ["O", 0.4861, 0.4577, 0.635], ["O", 0.1116, 0.2863, 0.7297], ["O", 0.497, 0.545, 0.9579], ["O", 0.0919, 0.3507, 0.7829], ["Si", 0.8756, 0.5453, 0.9491], ["O", 0.7138, 0.4202, 0.9602], ["Si", 0.518, 0.2533, 0.7155], ["O", 0.0693, 0.7611, 0.7946], ["Y", 0.5502, 0.4194, 0.9239], ["O", 0.4643, 0.2033, 0.6829], ["O", 0.3392, 0.6629, 0.964], ["Y", 0.6199, 0.8725, 0.7921], ["Y", 0.8746, 0.0508, 0.6574], ["O", 0.8279, 0.6432, 0.6326], ["O", 0.8027, 0.1603, 0.629], ["O", 0.6363, 0.5719, 0.8922], ["Y", 0.3997, 0.5309, 0.8099], ["O", 0.0343, 0.1686, 0.8278], ["N", 0.3088, 0.9746, 0.7621], ["Y", 0.426, 0.6041, 0.7027], ["O", 0.1684, 0.113, 0.8632], ["O", 0.4945, 0.8225, 0.6798], ["Si", 0.059, 0.9045, 0.7898], ["O", 0.8727, 0.6817, 0.9635], ["Y", 0.746, 0.2763, 0.7715], ["Si", 0.4849, 0.6858, 0.9496], ["O", 0.3132, 0.1773, 0.9593], ["O", 0.5866, 0.2919, 0.7862], ["O", 0.845, 0.1483, 0.7276], ["N", 0.1068, 0.1264, 0.9163], ["O", 0.2423, 0.4998, 0.6753], ["O", 0.0045, 0.0311, 0.6308], ["N", 0.9501, 0.6042, 0.9177], ["Si", 0.1035, 0.4156, 0.6563], ["O", 0.8556, 0.76, 0.7252], ["O", 0.8119, 0.9396, 0.6986], ["O", 0.6513, 0.3102, 0.9103]]}, "definitions": "The barrier for holes is the channel's valence edge less the insulator's, and that for electrons is the insulator's conduction edge less the channel's. By our own rule, the glass's valence edge passes over one filled level for every 20 anions, which in oxides usually puts it 0.2 to 0.7 eV under the highest, and with nitrogen can put it further. Its conduction edge passes over up to as many empty levels that are spread over fewer than ten atoms.", "run_times": ["r²SCAN and HSE06 on the channel's crystal (4 atoms): 11 s on 16 vCPUs (Intel Xeon).", "melt, quench and vibrations of the glass with PET-MAD, 6 runs (112 atoms): 2,660 to 3,033 s each on 4 vCPUs (AMD EPYC).", "r²SCAN relaxation of the glass in the DFT code, 6 runs (112 atoms): 192 to 630 s each on 16 vCPUs (AMD EPYC, Intel Xeon).", "levels of the glass in the DFT code, once with HSE06 and twice with dielectric-dependent PBE0, 6 runs (112 atoms): 183 to 418 s each on 16 vCPUs (AMD EPYC, Intel Xeon).", "melt and quench of the insulator on the channel with PET-MAD, 10 runs (294 atoms): 1,154 to 3,158 s each on 16 vCPUs (AMD EPYC, Intel Xeon).", "r²SCAN relaxation of the stack in the DFT code, 10 runs (384 atoms): 391 to 942 s each on 16 vCPUs (AMD EPYC, Intel Xeon)."]}